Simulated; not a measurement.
{"formula": "Ba8Bi4O17", "space_group": "Cm", "property": "elastic stiffness", "method": {"name": "r²SCAN, from the stresses under small strains with the atoms relaxed, at 0 K", "program": "dft", "known_error": "In our tests of r²SCAN on semiconductors and insulators without moments, the bulk modulus was typically 6% from the measured one (167 crystals), and the shear modulus 4%, mostly too high (57)."}, "notes": ["The values leave out spin–orbit coupling.", "The remaining notes are on the crystal's structure and ground state.", "The gap in r²SCAN is typically 20 to 30% too narrow, by our tests."], "caution": "Some of these results are doubtful; see the notes after them.", "structure": {"cell": {"a": 19.806, "b": 8.801, "c": 6.284, "beta": 107.25}, "sites": [["Ba", "2a", 0, 0, 0], ["Ba", "2a", 0.3643, 0, 0.3025], ["Ba", "4b", 0.0205, 0.2381, 0.5123], ["Ba", "4b", 0.1906, 0.2364, 0.1719], ["Ba", "4b", 0.3287, 0.2563, 0.7841], ["Bi", "2a", 0.1789, 0, 0.654], ["Bi", "2a", 0.514, 0, 0.0137], ["Bi", "2a", 0.6747, 0, 0.6546], ["Bi", "2a", 0.8414, 0, 0.3322], ["O", "2a", 0.0905, 0, 0.7785], ["O", "2a", 0.1115, 0, 0.3263], ["O", "2a", 0.25, 0, 0.9777], ["O", "2a", 0.2663, 0, 0.5262], ["O", "2a", 0.459, 0, 0.6763], ["O", "2a", 0.5704, 0, 0.3655], ["O", "2a", 0.6081, 0, 0.94], ["O", "2a", 0.7398, 0, 0.4317], ["O", "2a", 0.7791, 0, 0.9841], ["O", "2a", 0.8899, 0, 0.6787], ["O", "2a", 0.9431, 0, 0.3055], ["O", "4b", 0.1758, 0.2428, 0.6555], ["O", "4b", 0.331, 0.2674, 0.3357], ["O", "4b", 0.4657, 0.1975, 0.0676]], "relaxed_in": "r²SCAN", "starting_structure": "a calculated one from the Alexandria database"}, "values": {"bulk_modulus_GPa": null, "shear_modulus_GPa": null, "young_modulus_GPa": null, "poisson_ratio": null, "elastically_stable": null, "elastic_constants_GPa": null, "density_g_per_cm3": 7.01}, "ground_state": {"method": "r²SCAN", "program": "dft", "energy_above_hull_meV_per_atom": 10, "magnetic_order": "none"}, "notes_on_the_results": {"notes": ["A strain of about 1% moves atoms by up to 0.39 Å, too far for the stresses to be taken as linear in it, so there are no reliable elastic constants. The crystal is very soft along that motion, or unstable. Atoms of the site O12, counting that element's sites in the structure's order, move furthest, one of them roughly along c, under the strain ε₅ = −1.5%, ε₆ = +1.5% (x along a and y in the plane of a and b).", "A linear fit to the stresses all the same gives, in GPa, C₁₁ = 98.9, C₁₂ = 44.9, C₁₃ = 57.9, C₂₂ = 133, C₂₃ = 53.5, C₃₃ = 122, C₄₄ = 16.2, C₅₅ = 43.5, C₆₆ = −17.0, C₁₅ = 5.7, C₂₅ = 4.2, C₃₅ = 15.1, C₄₆ = −15.6 (atoms relaxed under strains of about 1%, x along a and y in the plane of a and b). By those the crystal would be mechanically unstable, but such a fit can't show that it is. These numbers may be far off, and don't count as results."]}, "run_times": {"this_property": ["r²SCAN relaxation in a fixed cell for the elastic constants, 8 runs (29 atoms, 48 k-points): from 43 s (8 steps) to 2.7 min (12 steps) on 16 vCPUs (AMD EPYC), summing to 14 min."]}}